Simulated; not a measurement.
{"formula": "NaSrLaH6", "space_group": "P3", "property": "orbital make-up of the electronic states", "method": {"name": "r²SCAN, with Löwdin's projections of the states", "program": "our DFT code", "known_error": "In our tests on 61 crystals, our DFT code and VASP agreed within 0.05 eV on a centre and 1 point on a share nine times in ten, but another choice of orbitals often changes a share by 10 to 60% of itself, and typically moves a centre by 0.1 eV, or by 0.3 for an early metal's d and 0.7 for a metal's p."}, "notes": ["Our DFT code projects the states on free atoms' orbitals, made orthogonal by Löwdin's method, and our own script averages over energy, so counts and shares are approximate.", "A shell's centre is the mean energy of the middle 80% of its filled states, over all its element's atoms, and its marks are the means around their 10% and 90% points. Its count includes its share of the bonds, so a formally empty shell has one too.", "Energies are from the valence-band top, and states are counted down to −12 eV, or −17 for La 5d. A shell may have gaps between its marks, so its centre is a mean and needn't be a level. Weight in a distant band can pull a mark far out, and the centre too.", "The shares of the highest filled and the lowest empty state are means over any states that are degenerate with them. Those within 0.3 eV can differ, since a flatter band nearby can outweigh that state.", "The rest of the states lies in shells that aren't named, such as most elements' outer s, or in no orbital, as between the atoms. Most metals' empty p shells aren't projected on, so their neighbours' counts and shares take in part of that weight.", "The empty d shell of Sr is projected on for the shares, and not for the counts.", "The d shells of Sr and La are wide enough to take in part of the neighbours' states, so their weight in the filled states can be too high.", "The f shell of La is empty in the free atom, so its count is mixed in from other states, and its weight in the filled states depends much on the projection.", "r²SCAN puts the empty f levels of La too low, so their share of the lowest empty states can be too high.", "The remaining notes are on the crystal's structure and ground state.", "The gap in r²SCAN is typically 20 to 30% too narrow, by our tests."], "structure": {"cell": {"a": 6.122, "c": 3.852}, "sites": [["Na", "1a", 0, 0, 0], ["Sr", "1b", "1/3", "2/3", 0.1914], ["La", "1c", "2/3", "1/3", 0.6748], ["H", "3d", 0.0752, 0.7002, 0.6902], ["H", "3d", 0.4103, 0.1057, 0.1724]], "relaxed_in": "r²SCAN", "starting_structure": "a calculated one, made by putting other elements into a structure from the Materials Project or the Crystallography Open Database and relaxing it with the learned potential PET-OMat"}, "values": {"filled_shells": {"La 5d": {"electrons_per_atom": 2.0, "centre_eV": -1.11, "lower_mark_eV": -1.8, "upper_mark_eV": -0.4}, "La 4f": {"electrons_per_atom": 0.1, "centre_eV": -0.74, "lower_mark_eV": -1.5, "upper_mark_eV": -0.2}, "H 1s": {"electrons_per_atom": 1.4, "centre_eV": -1.05, "lower_mark_eV": -2.2, "upper_mark_eV": -0.3}}, "shares_within_0.3_eV_of_the_valence_band_top_percent": {"H 1s": 71, "La 5d": 13, "Sr 4d": 9, "La 4f": 3, "the rest": 5}, "shares_within_0.3_eV_of_the_conduction_band_bottom_percent": {"La 5d": 48, "Sr 4d": 31, "La 4f": 9, "H 1s": 2, "the rest": 10}, "shares_of_the_highest_filled_state_percent": {"H 1s": 71, "La 5d": 13, "Sr 4d": 6, "La 4f": 4, "the rest": 7}, "shares_of_the_lowest_empty_state_percent": {"La 5d": 50, "Sr 4d": 36, "La 4f": 5, "H 1s": 1, "the rest": 7}}, "ground_state": {"method": "r²SCAN", "program": "our DFT code", "energy_above_hull_meV_per_atom": 10, "magnetic_order": "none"}, "run_times": {"this_property": ["Our DFT code, r²SCAN single point with density of states, 2 runs (9 atoms, 175 k-points, 1,815-point k-mesh for the density of states): 10 to 12 s each on 16 vCPUs (AMD EPYC).", "Of these, the runs added for the analysis of the shells (methods run: r²SCAN) used 3.2 vCPU-minutes.", "Of these, the runs added for the analysis of the band edges (methods run: r²SCAN) used 2.7 vCPU-minutes.", "A calculation may also rest on runs that weren't added for it."]}}